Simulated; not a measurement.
{"material": "amorphous TiO₂", "defect": "interstitial H", "method": "These results are calculated by density functional theory, in the hybrid HSE06 unless a key names another functional. The film is modelled by 6 periodic cells, with no surface, which were chosen from 8 for a low energy and a wide gap. First the learned potential PET-MAD-S 1.6 quenched them from the melt at about 50 K/ps, with springs to keep hot anions from pairing. r²SCAN then aged each by keeping whichever of over 100 local disturbances lowered it, and r²SCAN+rVV10 relaxed it to zero stress. Plain r²SCAN then relaxed its atoms once more. Each site is a random hollow of a cell. The film only relaxes about the defect, and isn't melted or annealed with it, so an impurity that was there during growth may be bonded otherwise. The search can move the defect by a bond or more, and to another place at each charge. Our plane-wave PAW DFT code relaxed each charge at fixed volume and spin, first in r²SCAN (500 eV) from distorted starts and from the neighbouring charges' structures, and then in HSE06 (450 eV) from the best of those, at Γ. Spin–orbit coupling and zero-point motion are left out. Charged cells have Kumagai and Oba's correction, and vertical levels that of Gake et al., both in our own code, with the film's dielectric constants from perturbation theory in r²SCAN, at Γ in one to three of its cells. A carrier that is trapped away from the defect gets a point charge of its own, even in a neutral cell. Where such a neutral has one pair and no spin, the defect's point charge is shifted by the dipole of the ions' moves. With a distant carrier the correction is rough, and can be off by more than the error stated below.", "known_error": "In our tests, mostly on vacancies, H and main-group guests in oxides and nitrides, a site's thermodynamic level in HSE06 moved by 0.05 eV in VASP at the same structures (root mean square), by 0.2 in a cell four times as large, and by 0.2 with 60% more starts, which moved a mean of six sites by 0.1. Most hardly moved, and a few by 1 eV or more. Those starts moved HSE06's vertical levels by 0.4 eV, and formation energies in both HSE06 and r²SCAN by 0.2, apart from two sites in Si₃N₄. Where we compared them, HSE06's gaps of such cells lay from about 1.5 eV under measured ones (SiO₂ and AlN) to about 1 over (Nb₂O₅), so whether a level near an edge is in a real film's gap isn't settled.", "check_against_measurements": "In HSE06, eleven vertical levels in amorphous oxides were 0.9 eV from measured absorption, photoemission and detrapping energies (root mean square), which misses our bar of 0.6, though an absorption also has the attraction that these leave out. The error in a change was 1.2 eV, against 2.1 for predicting none. HSE06's thermodynamic levels in two silicate glasses failed against redox potentials in melts: under 80% of pairs were in order, and changes were worse than predicting none. A melt compensates each charge and these cells don't, and the errors follow the defect's charge, by about 1 eV for each unit.", "definitions": "A level is the Fermi level at which two relaxed charges are equal in energy, whatever barrier lies between them. A vertical level keeps the atoms of its first charge, and has no attraction between electron and hole. Each method's edges are its own highest filled and lowest empty levels of the same cell with nothing added. They can be tail states, and they and the film's own traps can lie on the miscoordinated atoms that a fast quench leaves. U is the level at which a charge gains an electron less that at which it loses one. It is given only at sites where every carrier is on or beside the defect, so its mean needn't be the difference of the mean levels. A carrier counts as spread if under about half of it lies in a sphere of 15 atoms' volume. So small a cell can't hold a shallow, hydrogen-like state. A state with no unpaired electron is spin-restricted. Each method has its own state of each charge, which is the lowest that it found before any correction, except that one with a spread carrier has to be 0.7 eV lower to count, and one with a carrier trapped elsewhere 0.5 eV. Charges that weren't tried can be lower, as the film itself can trap further carriers. A bond is any contact within 0.45 Å of the covalent radii's sum that no third atom bridges at over 80°. But two cations, or two anions, that have two N or O neighbours in common count as bonded only if they share a filled orbital near the gap. Formation energies have the Fermi level at the method's own valence edge, and exchange atoms with H₂ molecules. They leave out what the glass itself gained, where undoing the defect shows a gain. An atom's spin or share is that in its Voronoi cell. Where a state lists contacts between the film's cations, two that have an N or O neighbour in common appear only if they share a filled orbital near the gap. A real bond can be missing from that list.", "charges_tried": ["+1", "0", "−1"], "site": "12 of 12", "place_angstrom": [4.25, 8.94, 1.32], "the_host_cells_atoms_by_number_of_bonds_in_r2scan": {"O": {"2": 15, "3": 45, "4": 12}, "Ti": {"5": 8, "6": 23, "7": 5}}, "structure_before_relaxing_made_from_the_r2scan_host": {"lattice_angstrom": [[10.582, -0.169, -0.152], [-0.168, 10.951, 0.12], [-0.153, 0.122, 10.548]], "positions_angstrom": {"O1": [-0.01, 3.15, 8.22], "O2": [9.37, 5.27, 8.88], "O3": [4.66, -0.02, 1.69], "O4": [3.52, 3.83, 6.7], "O5": [1.16, 2.45, 2.52], "O6": [7.96, 3.39, 7.78], "O7": [9.93, 7.89, 6.51], "O8": [0.43, 7.26, 8.75], "O9": [1.83, 9.92, 9.15], "O10": [1.32, 9.81, 6.56], "O11": [4.61, 10.17, 10.16], "O12": [5.74, 5.97, 4.16], "O13": [5.62, 3.78, 8.56], "O14": [8.03, 3.57, 0.27], "O15": [0.67, 0.61, 4.63], "O16": [9.16, 1.46, 3.09], "O17": [7.42, 1.65, 5.21], "O18": [1.47, 5.74, 0.22], "O19": [4.72, 2.76, 0.78], "O20": [10.18, -0.33, 0.87], "O21": [1.76, 2.77, 5.14], "O22": [5.36, 8.09, 8.54], "O23": [0.26, 4.29, 3.61], "O24": [9.64, 9.71, 8.53], "O25": [5.68, 10.99, 4.35], "O26": [4.63, 3.5, 3.89], "O27": [6.1, 4.71, 1.46], "O28": [6.47, 1.17, 0.17], "O29": [2.71, 4.11, 1.88], "O30": [10.23, 8.82, 3.35], "O31": [8.55, 1.42, 9.38], "O32": [7.33, 10.29, 2.22], "O33": [3.77, 10.02, 7.43], "O34": [6.11, 7.77, 0.71], "O35": [7.59, 6.44, 2.45], "O36": [2.42, 8.8, 2.45], "O37": [0.41, 1.0, 9.59], "O38": [1.6, 11.02, 2.26], "O39": [7.51, 7.66, 5.13], "O40": [1.88, 4.78, 8.23], "O41": [8.64, 7.13, 0.03], "O42": [3.81, 5.35, 9.89], "O43": [2.73, 7.62, 7.74], "O44": [9.64, 6.5, 4.27], "O45": [8.19, 5.31, 6.35], "O46": [0.36, 5.3, 6.32], "O47": [4.0, 1.53, 8.75], "O48": [7.36, 9.68, 10.12], "O49": [9.75, 5.23, 1.09], "O50": [1.84, 1.57, 7.21], "O51": [6.51, 9.68, 6.74], "O52": [2.88, 5.04, 4.55], "O53": [3.11, 10.13, 4.9], "O54": [6.7, 5.86, 9.69], "O55": [5.56, 5.92, 6.8], "O56": [6.58, 1.99, 2.82], "O57": [8.51, 10.13, 4.84], "O58": [3.34, 1.38, 3.77], "O59": [4.65, 8.32, 5.73], "O60": [1.79, 7.45, 5.09], "O61": [7.66, 7.31, 7.89], "O62": [5.93, 3.48, 5.94], "O63": [0.57, 8.12, 0.8], "O64": [5.29, 8.68, 2.81], "O65": [2.96, 7.82, 10.3], "O66": [0.15, 3.09, 0.41], "O67": [2.66, 1.29, 0.13], "O68": [7.97, 4.11, 4.16], "O69": [9.87, 2.75, 5.64], "O70": [4.68, 1.25, 6.09], "O71": [1.31, 6.26, 2.64], "O72": [4.0, 6.35, 1.9], "Ti73": [6.78, 5.05, 8.0], "Ti74": [7.83, 5.43, 0.76], "Ti75": [2.17, 0.76, 5.47], "Ti76": [6.95, 7.91, 9.56], "Ti77": [10.16, 6.58, 10.28], "Ti78": [2.37, 7.3, 1.41], "Ti79": [5.65, 1.98, 4.56], "Ti80": [6.58, 2.72, 1.18], "Ti81": [0.74, 4.36, 1.75], "Ti82": [4.63, 4.91, 5.28], "Ti83": [11.09, 9.3, 1.92], "Ti84": [7.84, 5.87, 4.22], "Ti85": [0.95, 1.36, 0.87], "Ti86": [4.27, 4.63, 0.94], "Ti87": [-0.04, 2.32, 4.13], "Ti88": [3.79, 9.01, 8.99], "Ti89": [0.86, 6.01, 4.39], "Ti90": [5.02, 10.27, 5.98], "Ti91": [7.78, 0.33, 3.63], "Ti92": [4.69, 2.73, 7.41], "Ti93": [8.13, 3.26, 5.85], "Ti94": [9.2, 3.14, 9.23], "Ti95": [3.24, 10.59, 3.04], "Ti96": [9.7, 6.07, 7.18], "Ti97": [6.29, 7.83, 6.63], "Ti98": [2.78, 3.29, 3.62], "Ti99": [9.21, 8.47, 4.88], "Ti100": [4.68, 1.02, -0.04], "Ti101": [2.35, 6.23, 9.11], "Ti102": [1.21, 3.59, 6.98], "Ti103": [0.48, 9.05, 8.02], "Ti104": [9.09, -0.21, 9.76], "Ti105": [2.06, 0.79, 8.9], "Ti106": [2.75, 8.54, 6.1], "Ti107": [5.65, 6.99, 2.47], "Ti108": [5.99, 9.63, 1.24], "H109": [4.25, 8.94, 1.32]}}, "gap_in_hse06_ev": 4.19, "gap_in_r2scan_ev": 2.93, "levels": [{"charges": "+1/0", "above_valence_edge_in_hse06_ev": 3.56, "below_conduction_edge_in_hse06_ev": 0.62, "above_valence_edge_in_r2scan_ev": 3.07, "notes_on_hse06": ["Here the spin changes on the atoms beside the H, and hardly on the H itself."]}, {"charges": "0/−1", "above_valence_edge_in_hse06_ev": 3.48, "below_conduction_edge_in_hse06_ev": 0.7, "above_valence_edge_in_r2scan_ev": 2.69, "notes_on_hse06": ["Here a carrier lies mainly on the film's atoms beyond the defect's first neighbours at charge −1, in a trap that the film has anyway or that the defect made."]}, {"charges": "+1/−1", "above_valence_edge_in_hse06_ev": 3.52, "below_conduction_edge_in_hse06_ev": 0.66, "above_valence_edge_in_r2scan_ev": 2.88, "notes_on_hse06": ["Here a carrier lies mainly on the film's atoms beyond the defect's first neighbours at charge −1, in a trap that the film has anyway or that the defect made."]}], "vertical_levels": [{"from_charge": "0", "to_charge": "+1", "above_valence_edge_in_hse06_ev": 2.5, "below_conduction_edge_in_hse06_ev": 1.68}], "states_in_hse06": [{"charge": "+1", "unpaired_electrons": 0, "carriers": "on or beside the defect", "lowest_of_the_charges_tried_at_fermi_levels": "below 3.52 eV", "formation_energy_in_hse06_ev": -3.47, "formation_energy_in_r2scan_ev": -2.63, "correction_included_in_hse06_ev": 0.05, "bonds_of_the_added_H": "O at 0.98 Å", "unpaired_electrons_tried_in_either_method": [0], "starts": {"HSE06": 2, "r²SCAN": 25}, "largest_force_ev_per_angstrom": 0.026, "relaxed_positions_of_atoms_that_moved_over_0.15_angstrom": {"Ti91": [7.82, 0.36, 3.84], "H109": [8.29, 10.39, 1.77]}}, {"charge": "0", "unpaired_electrons": 1, "carriers": "on or beside the defect", "formation_energy_in_hse06_ev": 0.09, "formation_energy_in_r2scan_ev": 0.45, "bonds_of_the_added_H": "O at 0.96 Å", "atoms_with_most_spin": [{"atom": "Ti107", "spin": 0.82, "from_the_added_atom_angstrom": 2.6, "bonds": "O at 1.90, O at 1.98, O at 1.98, O at 2.05, O at 2.06, O at 2.32 Å"}], "other_minima": [{"uncorrected_energy_over_this_in_hse06_ev": -0.12, "unpaired_electrons": 1, "carriers": "some trapped elsewhere in the film"}, {"uncorrected_energy_over_this_in_hse06_ev": 0.17, "unpaired_electrons": 1}], "unpaired_electrons_tried_in_either_method": [1], "starts": {"HSE06": 3, "r²SCAN": 31}, "largest_force_ev_per_angstrom": 0.023, "relaxed_positions_of_atoms_that_moved_over_0.15_angstrom": {"Ti107": [5.72, 6.81, 2.37], "Ti108": [6.06, 9.75, 1.16], "H109": [5.56, 9.11, 3.64]}}, {"charge": "−1", "unpaired_electrons": 2, "carriers": "some trapped elsewhere in the film", "lowest_of_the_charges_tried_at_fermi_levels": "above 3.52 eV", "formation_energy_in_hse06_ev": 3.57, "formation_energy_in_r2scan_ev": 3.14, "correction_included_in_hse06_ev": 0.03, "bonds_of_the_added_H": "O at 1.00 Å", "atoms_with_most_spin": [{"atom": "Ti108", "spin": 0.83, "from_the_added_atom_angstrom": 3.9, "bonds": "O at 1.83, O at 2.05, O at 2.10, O at 2.11, O at 2.13, O at 2.22 Å"}, {"atom": "Ti102", "spin": 0.82, "from_the_added_atom_angstrom": 6.6, "bonds": "O at 1.93, O at 1.97, O at 2.05, O at 2.10, O at 2.21, O at 2.23, O at 2.33 Å"}], "other_minima": [{"uncorrected_energy_over_this_in_hse06_ev": 0.81, "unpaired_electrons": 0}, {"uncorrected_energy_over_this_in_hse06_ev": 1.48, "unpaired_electrons": 0, "carriers": "on or beside the defect"}], "unpaired_electrons_tried_in_either_method": [0, 2], "starts": {"HSE06": 5, "r²SCAN": 24}, "largest_force_ev_per_angstrom": 0.042, "relaxed_positions_of_atoms_that_moved_over_0.15_angstrom": {"O11": [4.57, 10.27, 10.02], "O24": [9.71, 9.82, 8.36], "O48": [7.48, 9.66, 9.98], "O64": [5.14, 8.42, 3.21], "Ti102": [1.29, 3.59, 6.85], "Ti104": [9.18, -0.14, 9.64], "Ti108": [6.26, 9.99, 0.9], "H109": [4.98, 8.31, 4.18]}}]}